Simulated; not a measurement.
{"formula": "Ni5Ga2Al", "space_group": "Cmmm", "property": "optical response and colour of a metal", "method": {"name": "r²SCAN", "program": "dft", "known_error": "In our tests on 21 metals, its reflectance near 633 nm missed the measured one by 4 percentage points in the median, but by 19 to 28 in copper, TiN and AuAl₂, and in an earlier test by 38 in VN."}, "notes": ["The spectrum is that of independent particles, without local fields or spin–orbit coupling. The free electrons' damping isn't calculated, but taken as 0.1 eV. The transitions between bands are smeared by 0.1 eV, and their lifetimes, which would smooth peaks and dips, are left out.", "A reflectance is a flat surface's at normal incidence, and the colour is that of its mirror reflection in daylight. They and ε are means over polarisations. The film is free-standing and has that mean ε, and the sunlight is AM1.5G. The sphere is far smaller than the wavelength, and a value for a range is a mean over photon energy.", "The lowest plasmon is taken as the first energy at which ε₁ rises through zero with an ε₂ under 2, or under 5 if that zero is sharp. The strongest peak of energy loss can lie far higher. Over 8 eV ε₁ often grazes zero, so the plasmon can be many eV wide, and another zero could have counted. Its energy hasn't been tested against measurement."], "structure": {"cell": {"a": 6.674, "b": 7.4, "c": 3.705}, "sites": [["Ni", "2a", 0, 0, 0], ["Ni", "4e", 0.25, 0.25, 0], ["Ni", "4h", 0.2742, 0, 0.5], ["Ga", "4j", 0, 0.2222, 0.5], ["Al", "2b", 0.5, 0, 0]], "relaxed_in": "r²SCAN", "starting_structure": "a calculated one from the Open Quantum Materials Database"}, "values": {"unscreened_plasma_energy_of_free_electrons_eV": 4.19, "least_unscreened_plasma_energy_over_polarisations_eV": 3.4, "polarisation_of_plasmon_and_onset": "along a", "lowest_plasmon_eV": 18.36, "interband_onset_eV": null, "reflectance_percent": {"450 nm": 47, "550 nm": 59, "633 nm": 64, "650 nm": 65}, "permittivity_at_633_nm": {"ε1": -9.7, "ε2": 17}, "interband_ε2": {"0.5 eV": 66, "0.75 eV": 56, "1 eV": 43, "1.25 eV": 41, "1.5 eV": 32, "2 eV": 16, "3 eV": 8.5, "5 eV": 10}, "plasmonic_quality_−ε1/ε2_at_633_nm": 0.59, "colour_CIELAB": {"L*": 81, "a*": 0, "b*": 11, "C*": 11}, "sunlight_absorbed_by_an_opaque_piece_percent": 38, "daylight_through_a_10_nm_film_percent": 30, "width_of_hyperbolic_range_eV": 0.0, "absorption_of_a_small_sphere_in_water_um2_per_um3": {"400 to 700 nm": 22, "700 to 1350 nm": 4.0}, "mean_interband_ε2_from_800_to_2500_nm": 47}, "ground_state": {"method": "r²SCAN", "program": "dft", "energy_above_hull_meV_per_atom": 13, "magnetic_order": "none"}, "notes_on_the_results": {"notes": ["The free electrons' plasma energy is 4.19 eV (4.8 along a, 3.4 along b and 4.3 along c). The plasmon is given for light polarised along a, where the crystal conducts best. That polarisation's ε₁ first rises through zero at 3.58 eV, but with an ε₂ of 8.1 that is too damped to count as a plasmon. The lowest zero that is sharp, or has little loss, is the plasmon at 18.36 eV.", "Up to 8 eV, the mean ε₂ of the transitions between bands has local peaks of 73 at 0.6 eV and 11 at 4.7 eV. For light polarised along a, the ε₂ of the transitions between bands is already over 1 at 0.3 eV, the lowest energy that is looked at, so no onset is given. A clear window, in which it stays under 1 just above the plasmon, is looked for only where the plasmon lies under 5 eV.", "At 633 nm, depending on the polarisation, it reflects 69% along a, 61% along b and 63% along c, a contrast of 8 points.", "The absorption of a small sphere of it in water has no strong, clear peak between 0.5 and 5 eV. The sphere's plasmon needs ε₁ near −3.5 and a small ε₂.", "From 5.06 eV to 5.87 eV, ε₁ is negative for one polarisation and positive for another, and that is the widest of several such stretches. But to count as hyperbolic it has to be larger in size than ε₂ in both, and no such range is 0.05 eV wide. Within that stretch it comes nearest at 5.23 eV, where ε is −1.4 + 10i along a, 1.1 + 11i along b and 1.3 + 10i along c."]}, "run_times": {"this_property": ["r²SCAN single point with independent-particle optics (8 atoms, 700 k-points, 175-point k-mesh for the optics, 117 bands, k·p interpolation between the k-points): 86 s on 4 vCPUs (AMD EPYC)."]}}